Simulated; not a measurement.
{"formula": "Ag2HgSnSe2S2", "space_group": "C2", "property": "surface energy and band edges", "of": {"face": "(2 0 -1)", "termination": "half a plane of Hg, with S at 0.69 Å beneath it as cut"}, "method": {"name": "r²SCAN+rVV10 on a slab", "program": "dft"}, "notes": ["The cut leaves half of one plane on each side, and a face that ends in a whole plane can have very different values.", "The cut breaks 5.1 Ag–S (2.51 Å), 2.6 Hg–S (2.63 Å) and 2.6 Hg–Se (2.64 Å) bonds per nm², for the two new faces together.", "The slab is bare and stoichiometric. A learned potential (PET-OMat) chose its cut and starting positions, from which r²SCAN+rVV10 relaxed it.", "The values leave out spin–orbit coupling.", "The remaining notes are on the crystal's structure and ground state.", "The ground state's two gaps alone don't show whether spin–orbit coupling has inverted the bands.", "r²SCAN+rVV10 puts Cu's and Ag's filled d levels too high, so such a compound's gap is typically 0.6 to 1.1 eV too narrow, and can close."], "caution": "Some of these results are doubtful; see the notes after them.", "values": {"surface_energy_J_per_m2": null, "ionisation_energy_eV": null, "electron_affinity_eV": null}, "structure": {"cell": {"a": 13.379, "b": 5.81, "c": 5.873, "beta": 115.6}, "sites": [["Ag", "4c", 0.2463, 0, 0.2898], ["Hg", "2a", 0, 0.5577, 0], ["Sn", "2b", 0, 0.0416, 0.5], ["Se", "4c", 0.1335, 0.7855, 0.8565], ["S", "4c", 0.1155, 0.2673, 0.3618]], "relaxed_in": "r²SCAN+rVV10", "starting_structure": "a calculated one from the Open Quantum Materials Database", "slab": {"atoms": 48, "thickness_A": 15.8, "surface_cell": {"a": 5.81, "b": 13.46, "gamma": 90.0}}}, "ground_state": {"method": "r²SCAN+rVV10", "program": "dft", "energy_above_hull_meV_per_atom": 29, "magnetic_order": "none"}, "notes_on_the_results": {"notes": ["More than 3.5 Å below the face, neighbouring atoms move 0.7 Å against each other as the slab relaxes, so it may no longer be a piece of this crystal. So its figures are unreliable, and none is given as a value."], "on_the_method": {"known_error": "None applies, since it gives no value."}}, "run_times": {"this_property": ["The learned potential PET-OMat, first guess at the structure, which DFT may not use (8 atoms): 11 s on 4 vCPUs (AMD EPYC).", "The learned potential PET-OMat, screening and relaxations of candidate slabs, 3 runs (at most 128 atoms): from 82 s (1 face) to 5.4 min (15 faces) on 16 vCPUs (AMD EPYC), summing to 8.2 min.", "r²SCAN+rVV10 relaxation in a fixed cell, 7 runs (cell with vacuum): from 40 s (32 atoms, 16 k-points, 5 steps) to 2.9 min (64 atoms, 12 k-points, 7 steps) on 16 vCPUs, summing to 11 min.", "r²SCAN+rVV10 single point, 18 runs: from 19 s (16 atoms, 105 k-points) to 4.0 min (64 atoms, 40 k-points, cell with vacuum) on 16 vCPUs, summing to 23 min.", "r²SCAN+rVV10 single point, 2 runs: 28 s (24 atoms, 9 k-points, cell with vacuum) and 32 s (8 atoms, 150 k-points) on 4 vCPUs (AMD EPYC).", "r²SCAN+rVV10 single point with band energies, 2 runs (cell with vacuum): 67 s (32 atoms, 25 k-points, bands at 28 k-points) and 3.0 min (64 atoms, 12 k-points, bands at 17 k-points) on 16 vCPUs.", "r²SCAN+rVV10 single point with band energies, 2 runs (8 atoms, bands at 1 k-point): 14 s (75 k-points) and 19 s (5×5×5 k-mesh) on 4 vCPUs (AMD EPYC).", "HSE06 single point with band energies, 2 runs (8 atoms, 75 k-points): 34 s (bands at 1 k-point) and 36 s (bands at 5 k-points) on 16 vCPUs (AMD EPYC).", "HSE06 single point, 2 runs: 72 s (8 atoms, 75 k-points) and 8.8 min (24 atoms, 9 k-points, cell with vacuum) on 16 vCPUs (AMD EPYC).", "HSE06 single point (48 atoms, 6 k-points, cell with vacuum): 26 min on 32 vCPUs (AMD EPYC).", "Together these used 29 vCPU-hours.", "These runs were for 5 cuts of its faces together."]}}